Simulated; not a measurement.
{"formula": "Li3Gd(BO3)2", "space_group": "P2_1/c", "property": "infrared spectrum", "method": {"name": "r²SCAN, from the harmonic vibrations at Γ and the Born charges, with those charges from Berry phases, and with the electronic permittivity in HSE06", "program": "dft", "known_error": "In our tests of r²SCAN on 200 measured infrared and Raman lines of 41 crystals, half of the frequencies were within 1.6% and nine in ten within 7%, soft ones worst, but no intensity was compared with a measurement; none of those tests was on a magnet."}, "notes": ["In our tests HSE06's electronic permittivity was 5% below the measured one in MnO, and 7 to 25% below PBEsol+U's in four oxides.", "By symmetry, the optical modes are 36Ag + 36Bg, seen in Raman spectra alone; and 35Au + 34Bu, seen in infrared spectra alone.", "Only a few kinds of bond are examined in naming a mode's motion, so it may also stretch others.", "The lines are at their harmonic, transverse frequencies. Stability away from Γ wasn't calculated. Intensities are areas, averaged over directions and for a mole of the formula as it's written. A relative one has the largest as 100, and is null where symmetry forbids the line. Brackets give the direction of the field that is absorbed. Only the main shares of the kinetic energy are given.", "The remaining notes are on the crystal's structure and ground state.", "The gap in r²SCAN is typically 20 to 30% too narrow, by our tests.", "r²SCAN can choose the wrong magnetic order, or give one to a crystal that really has none."], "caution": "The crystal's structure or ground state is in some doubt; see the notes after the results.", "values": {"infrared_active_lines": 69, "strongest_line_cm-1": 1306, "its_intensity_km_per_mol": 2009, "total_intensity_km_per_mol": 8067, "highest_polar_longitudinal_frequency_cm-1": 1424, "lines": [{"frequency_cm-1": 74, "symmetry": "Ag", "relative_intensity": null, "raman_active": true, "kinetic_energy": "Gd 70%, O 23%"}, {"frequency_cm-1": 88, "symmetry": "Bg", "relative_intensity": null, "raman_active": true, "kinetic_energy": "Gd 88%"}, {"frequency_cm-1": 103, "symmetry": "Bu (⊥ b)", "relative_intensity": 0, "raman_active": false, "kinetic_energy": "Gd 78%, O 17%"}, {"frequency_cm-1": 103, "symmetry": "Bg", "relative_intensity": null, "raman_active": true, "kinetic_energy": "Gd 80%, O 16%"}, {"frequency_cm-1": 104, "symmetry": "Au (∥ b)", "relative_intensity": 0, "raman_active": false, "kinetic_energy": "Gd 76%, O 19%"}, {"frequency_cm-1": 119, "symmetry": "Ag", "relative_intensity": null, "raman_active": true, "kinetic_energy": "Gd 84%"}, {"frequency_cm-1": 135, "symmetry": "Ag", "relative_intensity": null, "raman_active": true, "kinetic_energy": "Gd 56%, O 32%"}, {"frequency_cm-1": 135, "symmetry": "Au (∥ b)", "relative_intensity": 1, "raman_active": false, "kinetic_energy": "Gd 59%, O 33%"}, {"frequency_cm-1": 145, "symmetry": "Bg", "relative_intensity": null, "raman_active": true, "kinetic_energy": "Gd 79%, O 18%"}, {"frequency_cm-1": 146, "symmetry": "Au (∥ b)", "relative_intensity": 2, "raman_active": false, "kinetic_energy": "Gd 46%, O 42%"}, {"frequency_cm-1": 147, "symmetry": "Ag", "relative_intensity": null, "raman_active": true, "kinetic_energy": "O 47%, Gd 39%"}, {"frequency_cm-1": 153, "symmetry": "Ag", "relative_intensity": null, "raman_active": true, "kinetic_energy": "O 72%"}, {"frequency_cm-1": 156, "symmetry": "Bu (⊥ b)", "relative_intensity": 1, "raman_active": false, "kinetic_energy": "O 59%, Gd 19%", "motion": "shifts BO₃ groups"}, {"frequency_cm-1": 162, "symmetry": "Bg", "relative_intensity": null, "raman_active": true, "kinetic_energy": "O 79%", "motion": "turns BO₃ groups"}, {"frequency_cm-1": 166, "symmetry": "Bu (⊥ b)", "relative_intensity": 4, "raman_active": false, "kinetic_energy": "O 60%, Gd 21%"}, {"frequency_cm-1": 173, "symmetry": "Au (∥ b)", "relative_intensity": 1, "raman_active": false, "kinetic_energy": "O 68%, Gd 17%", "motion": "shifts BO₃ groups"}, {"frequency_cm-1": 176, "symmetry": "Bu (⊥ b)", "relative_intensity": 2, "raman_active": false, "kinetic_energy": "O 62%, Gd 16%"}, {"frequency_cm-1": 181, "symmetry": "Au (∥ b)", "relative_intensity": 0, "raman_active": false, "kinetic_energy": "O 73%", "motion": "shifts BO₃ groups"}, {"frequency_cm-1": 184, "symmetry": "Bg", "relative_intensity": null, "raman_active": true, "kinetic_energy": "O 77%"}, {"frequency_cm-1": 185, "symmetry": "Ag", "relative_intensity": null, "raman_active": true, "kinetic_energy": "O 77%", "motion": "stretches Gd–O"}, {"frequency_cm-1": 199, "symmetry": "Bg", "relative_intensity": null, "raman_active": true, "kinetic_energy": "O 72%, Li 16%"}, {"frequency_cm-1": 210, "symmetry": "Au (∥ b)", "relative_intensity": 5, "raman_active": false, "kinetic_energy": "O 74%"}, {"frequency_cm-1": 210, "symmetry": "Ag", "relative_intensity": null, "raman_active": true, "kinetic_energy": "O 63%, Li 26%"}, {"frequency_cm-1": 220, "symmetry": "Bg", "relative_intensity": null, "raman_active": true, "kinetic_energy": "O 79%"}, {"frequency_cm-1": 221, "symmetry": "Bu (⊥ b)", "relative_intensity": 2, "raman_active": false, "kinetic_energy": "O 73%"}, {"frequency_cm-1": 227, "symmetry": "Ag", "relative_intensity": null, "raman_active": true, "kinetic_energy": "O 77%", "motion": "shifts BO₃ groups"}, {"frequency_cm-1": 228, "symmetry": "Au (∥ b)", "relative_intensity": 0, "raman_active": false, "kinetic_energy": "O 79%", "motion": "shifts BO₃ groups"}, {"frequency_cm-1": 228, "symmetry": "Bg", "relative_intensity": null, "raman_active": true, "kinetic_energy": "O 64%, Li 16%", "motion": "shifts BO₃ groups"}, {"frequency_cm-1": 232, "symmetry": "Au (∥ b)", "relative_intensity": 0, "raman_active": false, "kinetic_energy": "O 75%", "motion": "turns BO₃ groups"}, {"frequency_cm-1": 232, "symmetry": "Ag", "relative_intensity": null, "raman_active": true, "kinetic_energy": "O 78%", "motion": "shifts BO₃ groups"}, {"frequency_cm-1": 233, "symmetry": "Bu (⊥ b)", "relative_intensity": 1, "raman_active": false, "kinetic_energy": "O 79%", "motion": "stretches Gd–O"}, {"frequency_cm-1": 238, "symmetry": "Bu (⊥ b)", "relative_intensity": 2, "raman_active": false, "kinetic_energy": "O 71%"}, {"frequency_cm-1": 249, "symmetry": "Bu (⊥ b)", "relative_intensity": 0, "raman_active": false, "kinetic_energy": "O 80%"}, {"frequency_cm-1": 252, "symmetry": "Ag", "relative_intensity": null, "raman_active": true, "kinetic_energy": "O 72%"}, {"frequency_cm-1": 255, "symmetry": "Bg", "relative_intensity": null, "raman_active": true, "kinetic_energy": "O 72%, Li 15%", "motion": "stretches Gd–O"}, {"frequency_cm-1": 262, "symmetry": "Bg", "relative_intensity": null, "raman_active": true, "kinetic_energy": "O 70%", "motion": "stretches Gd–O"}, {"frequency_cm-1": 263, "symmetry": "Bu (⊥ b)", "relative_intensity": 5, "raman_active": false, "kinetic_energy": "O 75%"}, {"frequency_cm-1": 266, "symmetry": "Au (∥ b)", "relative_intensity": 0, "raman_active": false, "kinetic_energy": "O 74%"}, {"frequency_cm-1": 273, "symmetry": "Bg", "relative_intensity": null, "raman_active": true, "kinetic_energy": "O 82%", "motion": "turns BO₃ groups"}, {"frequency_cm-1": 275, "symmetry": "Bg", "relative_intensity": null, "raman_active": true, "kinetic_energy": "O 64%, Li 16%", "motion": "shifts BO₃ groups"}, {"frequency_cm-1": 278, "symmetry": "Au (∥ b)", "relative_intensity": 0, "raman_active": false, "kinetic_energy": "O 82%", "motion": "turns BO₃ groups"}, {"frequency_cm-1": 282, "symmetry": "Ag", "relative_intensity": null, "raman_active": true, "kinetic_energy": "O 66%, Li 27%"}, {"frequency_cm-1": 284, "symmetry": "Bu (⊥ b)", "relative_intensity": 1, "raman_active": false, "kinetic_energy": "O 79%", "motion": "turns BO₃ groups"}, {"frequency_cm-1": 286, "symmetry": "Ag", "relative_intensity": null, "raman_active": true, "kinetic_energy": "O 64%, Li 32%", "motion": "turns BO₃ groups"}, {"frequency_cm-1": 288, "symmetry": "Au (∥ b)", "relative_intensity": 0, "raman_active": false, "kinetic_energy": "Li 63%, O 31%"}, {"frequency_cm-1": 294, "symmetry": "Ag", "relative_intensity": null, "raman_active": true, "kinetic_energy": "O 74%", "motion": "stretches Gd–O"}, {"frequency_cm-1": 296, "symmetry": "Bu (⊥ b)", "relative_intensity": 6, "raman_active": false, "kinetic_energy": "Li 64%, O 26%"}, {"frequency_cm-1": 299, "symmetry": "Bg", "relative_intensity": null, "raman_active": true, "kinetic_energy": "O 78%"}, {"frequency_cm-1": 301, "symmetry": "Au (∥ b)", "relative_intensity": 0, "raman_active": false, "kinetic_energy": "O 65%, Li 27%"}, {"frequency_cm-1": 305, "symmetry": "Bu (⊥ b)", "relative_intensity": 4, "raman_active": false, "kinetic_energy": "O 70%, Li 21%"}, {"frequency_cm-1": 308, "symmetry": "Ag", "relative_intensity": null, "raman_active": true, "kinetic_energy": "O 79%"}, {"frequency_cm-1": 313, "symmetry": "Bg", "relative_intensity": null, "raman_active": true, "kinetic_energy": "O 50%, Li 43%"}, {"frequency_cm-1": 319, "symmetry": "Au (∥ b)", "relative_intensity": 5, "raman_active": false, "kinetic_energy": "O 79%", "motion": "turns BO₃ groups"}, {"frequency_cm-1": 322, "symmetry": "Ag", "relative_intensity": null, "raman_active": true, "kinetic_energy": "Li 55%, O 41%"}, {"frequency_cm-1": 329, "symmetry": "Bg", "relative_intensity": null, "raman_active": true, "kinetic_energy": "Li 71%, O 22%"}, {"frequency_cm-1": 331, "symmetry": "Ag", "relative_intensity": null, "raman_active": true, "kinetic_energy": "O 58%, Li 34%"}, {"frequency_cm-1": 332, "symmetry": "Au (∥ b)", "relative_intensity": 2, "raman_active": false, "kinetic_energy": "O 73%"}, {"frequency_cm-1": 335, "symmetry": "Bu (⊥ b)", "relative_intensity": 7, "raman_active": false, "kinetic_energy": "O 52%, Li 42%"}, {"frequency_cm-1": 337, "symmetry": "Bg", "relative_intensity": null, "raman_active": true, "kinetic_energy": "O 60%, Li 30%"}, {"frequency_cm-1": 347, "symmetry": "Au (∥ b)", "relative_intensity": 4, "raman_active": false, "kinetic_energy": "O 72%, Li 23%", "motion": "turns BO₃ groups"}, {"frequency_cm-1": 354, "symmetry": "Bu (⊥ b)", "relative_intensity": 10, "raman_active": false, "kinetic_energy": "O 50%, Li 41%"}, {"frequency_cm-1": 357, "symmetry": "Ag", "relative_intensity": null, "raman_active": true, "kinetic_energy": "O 60%, Li 33%"}, {"frequency_cm-1": 357, "symmetry": "Au (∥ b)", "relative_intensity": 2, "raman_active": false, "kinetic_energy": "Li 77%, O 18%"}, {"frequency_cm-1": 363, "symmetry": "Bu (⊥ b)", "relative_intensity": 6, "raman_active": false, "kinetic_energy": "O 68%, Li 27%", "motion": "turns BO₃ groups"}, {"frequency_cm-1": 370, "symmetry": "Bg", "relative_intensity": null, "raman_active": true, "kinetic_energy": "O 68%, Li 17%", "motion": "shifts BO₃ groups"}, {"frequency_cm-1": 377, "symmetry": "Bu (⊥ b)", "relative_intensity": 11, "raman_active": false, "kinetic_energy": "Li 73%, O 26%"}, {"frequency_cm-1": 393, "symmetry": "Ag", "relative_intensity": null, "raman_active": true, "kinetic_energy": "Li 80%, O 19%"}, {"frequency_cm-1": 396, "symmetry": "Au (∥ b)", "relative_intensity": 0, "raman_active": false, "kinetic_energy": "Li 68%, O 30%"}, {"frequency_cm-1": 397, "symmetry": "Bg", "relative_intensity": null, "raman_active": true, "kinetic_energy": "Li 80%, O 18%"}, {"frequency_cm-1": 417, "symmetry": "Au (∥ b)", "relative_intensity": 7, "raman_active": false, "kinetic_energy": "Li 75%, O 23%"}, {"frequency_cm-1": 417, "symmetry": "Ag", "relative_intensity": null, "raman_active": true, "kinetic_energy": "Li 69%, O 27%"}, {"frequency_cm-1": 425, "symmetry": "Bu (⊥ b)", "relative_intensity": 6, "raman_active": false, "kinetic_energy": "Li 72%, O 26%"}, {"frequency_cm-1": 430, "symmetry": "Bg", "relative_intensity": null, "raman_active": true, "kinetic_energy": "Li 71%, O 25%"}, {"frequency_cm-1": 433, "symmetry": "Au (∥ b)", "relative_intensity": 0, "raman_active": false, "kinetic_energy": "Li 82%, O 17%"}, {"frequency_cm-1": 437, "symmetry": "Bg", "relative_intensity": null, "raman_active": true, "kinetic_energy": "Li 79%, O 18%"}, {"frequency_cm-1": 444, "symmetry": "Ag", "relative_intensity": null, "raman_active": true, "kinetic_energy": "Li 86%"}, {"frequency_cm-1": 446, "symmetry": "Bu (⊥ b)", "relative_intensity": 12, "raman_active": false, "kinetic_energy": "Li 87%"}, {"frequency_cm-1": 475, "symmetry": "Bu (⊥ b)", "relative_intensity": 18, "raman_active": false, "kinetic_energy": "Li 81%, O 16%"}, {"frequency_cm-1": 479, "symmetry": "Au (∥ b)", "relative_intensity": 5, "raman_active": false, "kinetic_energy": "Li 84%"}, {"frequency_cm-1": 489, "symmetry": "Bg", "relative_intensity": null, "raman_active": true, "kinetic_energy": "Li 79%, O 18%"}, {"frequency_cm-1": 491, "symmetry": "Ag", "relative_intensity": null, "raman_active": true, "kinetic_energy": "Li 79%, O 20%"}, {"frequency_cm-1": 520, "symmetry": "Bu (⊥ b)", "relative_intensity": 8, "raman_active": false, "kinetic_energy": "Li 85%"}, {"frequency_cm-1": 522, "symmetry": "Ag", "relative_intensity": null, "raman_active": true, "kinetic_energy": "Li 78%, O 19%"}, {"frequency_cm-1": 523, "symmetry": "Bg", "relative_intensity": null, "raman_active": true, "kinetic_energy": "Li 81%, O 18%"}, {"frequency_cm-1": 528, "symmetry": "Au (∥ b)", "relative_intensity": 0, "raman_active": false, "kinetic_energy": "Li 79%, O 19%"}, {"frequency_cm-1": 531, "symmetry": "Ag", "relative_intensity": null, "raman_active": true, "kinetic_energy": "Li 81%, O 17%"}, {"frequency_cm-1": 550, "symmetry": "Bg", "relative_intensity": null, "raman_active": true, "kinetic_energy": "Li 88%"}, {"frequency_cm-1": 551, "symmetry": "Au (∥ b)", "relative_intensity": 0, "raman_active": false, "kinetic_energy": "Li 82%, O 16%"}, {"frequency_cm-1": 552, "symmetry": "Bu (⊥ b)", "relative_intensity": 3, "raman_active": false, "kinetic_energy": "Li 73%, O 24%"}, {"frequency_cm-1": 560, "symmetry": "Bu (⊥ b)", "relative_intensity": 2, "raman_active": false, "kinetic_energy": "Li 70%, O 27%"}, {"frequency_cm-1": 575, "symmetry": "Bg", "relative_intensity": null, "raman_active": true, "kinetic_energy": "Li 55%, O 41%"}, {"frequency_cm-1": 576, "symmetry": "Au (∥ b)", "relative_intensity": 6, "raman_active": false, "kinetic_energy": "Li 75%, O 22%"}, {"frequency_cm-1": 578, "symmetry": "Ag", "relative_intensity": null, "raman_active": true, "kinetic_energy": "Li 58%, O 40%"}, {"frequency_cm-1": 587, "symmetry": "Au (∥ b)", "relative_intensity": 0, "raman_active": false, "kinetic_energy": "O 80%", "motion": "bends BO₃ groups"}, {"frequency_cm-1": 593, "symmetry": "Bu (⊥ b)", "relative_intensity": 0, "raman_active": false, "kinetic_energy": "O 85%", "motion": "bends BO₃ groups"}, {"frequency_cm-1": 595, "symmetry": "Ag", "relative_intensity": null, "raman_active": true, "kinetic_energy": "O 74%, Li 21%", "motion": "bends BO₃ groups"}, {"frequency_cm-1": 604, "symmetry": "Bg", "relative_intensity": null, "raman_active": true, "kinetic_energy": "O 77%, Li 20%", "motion": "bends BO₃ groups"}, {"frequency_cm-1": 616, "symmetry": "Bg", "relative_intensity": null, "raman_active": true, "kinetic_energy": "O 80%", "motion": "bends BO₃ groups"}, {"frequency_cm-1": 620, "symmetry": "Au (∥ b)", "relative_intensity": 0, "raman_active": false, "kinetic_energy": "O 84%", "motion": "bends BO₃ groups"}, {"frequency_cm-1": 622, "symmetry": "Ag", "relative_intensity": null, "raman_active": true, "kinetic_energy": "O 76%, Li 18%", "motion": "bends BO₃ groups"}, {"frequency_cm-1": 627, "symmetry": "Bu (⊥ b)", "relative_intensity": 0, "raman_active": false, "kinetic_energy": "O 64%, Li 28%", "motion": "bends BO₃ groups"}, {"frequency_cm-1": 630, "symmetry": "Bu (⊥ b)", "relative_intensity": 2, "raman_active": false, "kinetic_energy": "O 87%", "motion": "bends BO₃ groups"}, {"frequency_cm-1": 638, "symmetry": "Au (∥ b)", "relative_intensity": 2, "raman_active": false, "kinetic_energy": "O 75%", "motion": "bends BO₃ groups"}, {"frequency_cm-1": 639, "symmetry": "Ag", "relative_intensity": null, "raman_active": true, "kinetic_energy": "O 69%, Li 22%", "motion": "bends BO₃ groups"}, {"frequency_cm-1": 642, "symmetry": "Bg", "relative_intensity": null, "raman_active": true, "kinetic_energy": "O 77%", "motion": "bends BO₃ groups"}, {"frequency_cm-1": 659, "symmetry": "Bu (⊥ b)", "relative_intensity": 0, "raman_active": false, "kinetic_energy": "O 86%", "motion": "bends BO₃ groups"}, {"frequency_cm-1": 659, "symmetry": "Bg", "relative_intensity": null, "raman_active": true, "kinetic_energy": "O 83%", "motion": "bends BO₃ groups"}, {"frequency_cm-1": 665, "symmetry": "Au (∥ b)", "relative_intensity": 0, "raman_active": false, "kinetic_energy": "O 84%", "motion": "bends BO₃ groups"}, {"frequency_cm-1": 672, "symmetry": "Ag", "relative_intensity": null, "raman_active": true, "kinetic_energy": "O 85%", "motion": "bends BO₃ groups"}, {"frequency_cm-1": 736, "symmetry": "Ag", "relative_intensity": null, "raman_active": true, "kinetic_energy": "B 78%, O 21%", "motion": "bends BO₃ groups"}, {"frequency_cm-1": 737, "symmetry": "Au (∥ b)", "relative_intensity": 6, "raman_active": false, "kinetic_energy": "B 77%, O 22%", "motion": "bends BO₃ groups"}, {"frequency_cm-1": 742, "symmetry": "Au (∥ b)", "relative_intensity": 9, "raman_active": false, "kinetic_energy": "B 74%, O 24%", "motion": "bends BO₃ groups"}, {"frequency_cm-1": 746, "symmetry": "Bu (⊥ b)", "relative_intensity": 4, "raman_active": false, "kinetic_energy": "B 73%, O 26%", "motion": "bends BO₃ groups"}, {"frequency_cm-1": 756, "symmetry": "Ag", "relative_intensity": null, "raman_active": true, "kinetic_energy": "B 74%, O 25%", "motion": "bends BO₃ groups"}, {"frequency_cm-1": 761, "symmetry": "Bg", "relative_intensity": null, "raman_active": true, "kinetic_energy": "B 74%, O 25%", "motion": "bends BO₃ groups"}, {"frequency_cm-1": 766, "symmetry": "Bu (⊥ b)", "relative_intensity": 1, "raman_active": false, "kinetic_energy": "B 75%, O 24%", "motion": "bends BO₃ groups"}, {"frequency_cm-1": 767, "symmetry": "Bg", "relative_intensity": null, "raman_active": true, "kinetic_energy": "B 73%, O 26%", "motion": "bends BO₃ groups"}, {"frequency_cm-1": 915, "symmetry": "Bu (⊥ b)", "relative_intensity": 0, "raman_active": false, "kinetic_energy": "O 99%", "motion": "stretches B–O symmetrically"}, {"frequency_cm-1": 918, "symmetry": "Bg", "relative_intensity": null, "raman_active": true, "kinetic_energy": "O 98%", "motion": "stretches B–O symmetrically"}, {"frequency_cm-1": 921, "symmetry": "Ag", "relative_intensity": null, "raman_active": true, "kinetic_energy": "O 98%", "motion": "stretches B–O symmetrically"}, {"frequency_cm-1": 923, "symmetry": "Au (∥ b)", "relative_intensity": 0, "raman_active": false, "kinetic_energy": "O 98%", "motion": "stretches B–O symmetrically"}, {"frequency_cm-1": 951, "symmetry": "Au (∥ b)", "relative_intensity": 0, "raman_active": false, "kinetic_energy": "O 98%", "motion": "stretches B–O symmetrically"}, {"frequency_cm-1": 953, "symmetry": "Bu (⊥ b)", "relative_intensity": 0, "raman_active": false, "kinetic_energy": "O 99%", "motion": "stretches B–O symmetrically"}, {"frequency_cm-1": 954, "symmetry": "Bg", "relative_intensity": null, "raman_active": true, "kinetic_energy": "O 98%", "motion": "stretches B–O symmetrically"}, {"frequency_cm-1": 957, "symmetry": "Ag", "relative_intensity": null, "raman_active": true, "kinetic_energy": "O 98%", "motion": "stretches B–O symmetrically"}, {"frequency_cm-1": 1187, "symmetry": "Ag", "relative_intensity": null, "raman_active": true, "kinetic_energy": "B 73%, O 26%", "motion": "stretches B–O antisymmetrically"}, {"frequency_cm-1": 1198, "symmetry": "Au (∥ b)", "relative_intensity": 5, "raman_active": false, "kinetic_energy": "B 73%, O 27%", "motion": "stretches B–O antisymmetrically"}, {"frequency_cm-1": 1203, "symmetry": "Bu (⊥ b)", "relative_intensity": 42, "raman_active": false, "kinetic_energy": "B 73%, O 26%", "motion": "stretches B–O antisymmetrically"}, {"frequency_cm-1": 1213, "symmetry": "Bg", "relative_intensity": null, "raman_active": true, "kinetic_energy": "B 73%, O 27%", "motion": "stretches B–O antisymmetrically"}, {"frequency_cm-1": 1235, "symmetry": "Bu (⊥ b)", "relative_intensity": 37, "raman_active": false, "kinetic_energy": "B 73%, O 27%", "motion": "stretches B–O antisymmetrically"}, {"frequency_cm-1": 1247, "symmetry": "Ag", "relative_intensity": null, "raman_active": true, "kinetic_energy": "B 73%, O 27%", "motion": "stretches B–O antisymmetrically"}, {"frequency_cm-1": 1272, "symmetry": "Au (∥ b)", "relative_intensity": 0, "raman_active": false, "kinetic_energy": "B 72%, O 28%", "motion": "stretches B–O antisymmetrically"}, {"frequency_cm-1": 1272, "symmetry": "Ag", "relative_intensity": null, "raman_active": true, "kinetic_energy": "B 75%, O 25%", "motion": "stretches B–O antisymmetrically"}, {"frequency_cm-1": 1286, "symmetry": "Au (∥ b)", "relative_intensity": 0, "raman_active": false, "kinetic_energy": "B 75%, O 25%", "motion": "stretches B–O antisymmetrically"}, {"frequency_cm-1": 1293, "symmetry": "Bg", "relative_intensity": null, "raman_active": true, "kinetic_energy": "B 73%, O 26%", "motion": "stretches B–O antisymmetrically"}, {"frequency_cm-1": 1305, "symmetry": "Bg", "relative_intensity": null, "raman_active": true, "kinetic_energy": "B 72%, O 28%", "motion": "stretches B–O antisymmetrically"}, {"frequency_cm-1": 1306, "symmetry": "Bu (⊥ b)", "relative_intensity": 100, "raman_active": false, "kinetic_energy": "B 76%, O 24%", "motion": "stretches B–O antisymmetrically"}, {"frequency_cm-1": 1333, "symmetry": "Ag", "relative_intensity": null, "raman_active": true, "kinetic_energy": "B 75%, O 25%", "motion": "stretches B–O antisymmetrically"}, {"frequency_cm-1": 1351, "symmetry": "Au (∥ b)", "relative_intensity": 31, "raman_active": false, "kinetic_energy": "B 74%, O 26%", "motion": "stretches B–O antisymmetrically"}, {"frequency_cm-1": 1374, "symmetry": "Bu (⊥ b)", "relative_intensity": 1, "raman_active": false, "kinetic_energy": "B 74%, O 26%", "motion": "stretches B–O antisymmetrically"}, {"frequency_cm-1": 1379, "symmetry": "Bg", "relative_intensity": null, "raman_active": true, "kinetic_energy": "B 73%, O 27%", "motion": "stretches B–O antisymmetrically"}]}, "structure": {"cell": {"a": 8.732, "b": 6.393, "c": 10.071, "beta": 117.01}, "sites": [["Li", "4e", 0.1054, 0.2437, 0.478], ["Li", "4e", 0.2041, 0.5613, 0.1662], ["Li", "4e", 0.3366, 0.7209, 0.5419], ["Gd", "4e", 0.3175, 0.0265, 0.2995], ["B", "4e", 0.0409, 0.6632, 0.8235], ["B", "4e", 0.4482, 0.1702, 0.1066], ["O", "4e", 0.0888, 0.7108, 0.7132], ["O", "4e", 0.1176, 0.2097, 0.6871], ["O", "4e", 0.1643, 0.5598, 0.9484], ["O", "4e", 0.2968, 0.0636, 0.0595], ["O", "4e", 0.4401, 0.6788, 0.2424], ["O", "4e", 0.4905, 0.2163, 0.5125]], "relaxed_in": "r²SCAN", "starting_structure": "a measured one from the Crystallography Open Database"}, "ground_state": {"method": "r²SCAN", "program": "dft", "energy_above_hull_meV_per_atom": 0, "magnetic_order": "antiferromagnetic", "kind_of_order_is_decided_in_this_method": false}, "notes_on_the_results": {"notes": ["The Born charges, as means over directions and each element's atoms, are 1.04 for Li, 3.65 for Gd, 1.95 for B and −1.78 for O. A line's dipole needn't follow from the mean Born charges, since their principal values run from 0.63 to 3.15 for B and from −3.09 to −1.00 for O.", "The remaining notes are on the crystal's structure and ground state.", "The magnetic order is undecided, since the lowest states are too close to rank with confidence."]}, "run_times": {"this_property": ["r²SCAN finite-difference Γ-point phonons with their ground state (48 atoms, 24 k-points, spin-polarised): 95 min on 16 vCPUs (Intel Xeon).", "r²SCAN single point with Berry-phase polarisation, 73 runs (48 atoms, 36 k-points, spin-polarised): 39 s to 2.0 min each on 16 vCPUs (Intel Xeon), summing to 82 min.", "HSE06 single point (48 atoms, 9 k-points, spin-polarised): 2.3 min on 16 vCPUs (Intel Xeon).", "HSE06 DFPT permittivity and Born charges with their ground state (48 atoms, 9 k-points, further k-points of its own for the field's response, spin-polarised): 9.2 min on 32 vCPUs (Intel Xeon).", "Together these used 53 vCPU-hours."]}}